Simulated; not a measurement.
{"material": "amorphous Si₇₀Y₁₈B₁₂ oxynitride with 57% N", "family": "silicate glasses and oxynitrides", "design": {"base": "Si", "second": "Y", "second_percent": 18, "third": "B", "third_percent": 12, "fourth": null, "fourth_percent": 0, "nitrogen": 57}, "nominal_atomic_percent": {"B": 4.92, "N": 33.64, "O": 25.37, "Si": 28.69, "Y": 7.38}, "method": "The learned potential PET-MAD-S 1.6 cooled 6 melts of about 100 atoms (starting temperature 3900 to 4500 K) at 110 to 120 K/ps, with its pressure corrected to DFT's, to 45% of their starting temperature, and then to 300 K in a few ps. r²SCAN+rVV10 then relaxed each glass's atoms and volume at 0 K. Springs kept the hot anions from pairing. So fast a quench leaves more disorder than a real glass has, and the composition may really crystallise or unmix. VASP then calculated the cells in r²SCAN+rVV10 at one k-point, without spin. A cell counts as relaxed if no force is over 0.15 eV/Å. A learned potential proposes how the ions follow a strain or a field, and directions in which it slides are pinned. That can leave one cell's modulus a fifth too high. The moduli are Voigt's averages, an upper bound. Neighbours are counted within 1.32 times the cation's usual distance to its three nearest anions, and their means are over the cations. The mean bond length averages each kind of bond's median. The formation energy is from the elements' crystals and molecules, whose runs had their own cutoff and k-meshes, with no correction. The electrons' responses are plain r²SCAN's. The spectrum is of independent electrons on a finer mesh, with the empty bands raised by HSE06's shift. Tauc's line is fitted where α is 30,000 to 200,000 per cm, and no gap is given where it ends well below the cells' lowest transitions. The index is at 633 nm, from ε∞ in a finite field, with that spectrum's dispersion.", "check_against_measurements": {"summary": "Against measurements on dense films and bulk glasses of oxides and oxynitrides, this method's mean error, and its root-mean-square error in a change, were: density 1% low and 5% (45 cases); Young's modulus 18% low and 21% (29 cases); index 1% high and 3% (34 cases); dielectric constant κ 3% low and 37% (76 cases); Tauc gap 13% low and 23% (31 cases, and 1 with no value). Over amorphous materials of all sorts, they were 1% high and 2% for 50 bond lengths, and 1% high and 13% for 53 coordination numbers. No formation energy or thermal conductivity was compared.", "properties": {"density": {"bar": "met", "least_change_taken_as_resolved": "12%"}, "Young's modulus": {"bar": "missed, with an error in a change of 21% (23% among films), against a bar of 11% and 64% for predicting no change", "least_change_taken_as_resolved": "26%"}, "refractive index": {"bar": "missed, with an error in a change of 4.1% among films, against a bar of 3.5% and 19% for predicting no change", "least_change_taken_as_resolved": "7%"}, "dielectric constant κ": {"bar": "missed, with an error in a change of 37% (45% among films), against a bar of 15% and 90% for predicting no change", "least_change_taken_as_resolved": "57%"}, "Tauc gap": {"bar": "missed, with an error in a change of 23%, against a bar of 9% and 39% for predicting no change", "least_change_taken_as_resolved": "26%"}, "mean bond length": {"bar": "missed, with an error in a change of 2.7% among films, against a bar of 2% and 22% for predicting no change", "least_change_taken_as_resolved": "4%"}, "mean coordination number": {"bar": "missed, with an error in a change of 13% (15% among films), against a bar of 10% and 69% for predicting no change", "least_change_taken_as_resolved": "17%"}}}, "caution": "Some of these results are doubtful; see the notes after them.", "density_g_per_cm3": {"mean": 3.279, "standard_error": 0.023, "cells": 6}, "youngs_modulus_gpa": {"mean": 149.07, "standard_error": 4.677, "cells": 6}, "refractive_index": {"mean": 1.898, "standard_error": 0.002, "cells": 4}, "static_dielectric_constant": {"mean": 8.962, "standard_error": 0.196, "cells": 4}, "tauc_gap_ev": {"mean": 4.419, "standard_error": 0.084, "cells": 4}, "mean_coordination": {"mean": 4.293, "standard_error": 0.034, "cells": 6}, "mean_bond_length_angstrom": {"mean": 1.859, "standard_error": 0.008, "cells": 6}, "formation_energy_ev_per_atom": {"mean": -1.948, "standard_error": 0.016, "cells": 6}, "reuss_lower_bound_on_youngs_modulus_gpa": 140.946, "neighbours": {"B": {"N": {"number": 2.3, "median_distance_angstrom": 1.454}, "O": {"number": 0.633, "median_distance_angstrom": 1.386}}, "N": {"B": {"number": 0.342, "median_distance_angstrom": 1.454}, "Si": {"number": 2.218, "median_distance_angstrom": 1.726}, "Y": {"number": 0.713, "median_distance_angstrom": 2.409}}, "O": {"B": {"number": 0.125, "median_distance_angstrom": 1.386}, "Si": {"number": 1.605, "median_distance_angstrom": 1.651}, "Y": {"number": 0.868, "median_distance_angstrom": 2.371}}, "Si": {"N": {"number": 2.605, "median_distance_angstrom": 1.726}, "O": {"number": 1.419, "median_distance_angstrom": 1.651}}, "Y": {"N": {"number": 3.273, "median_distance_angstrom": 2.409}, "O": {"number": 3.0, "median_distance_angstrom": 2.371}}}, "spectrum": {"note": "Near and below the gap it includes the defect states that so fast a quench leaves.", "photon_energy_ev": [3.4, 3.9, 4.4, 4.9, 5.4, 5.9, 6.4, 6.9, 7.4], "epsilon_2": [0.014, 0.007, 0.049, 0.18, 0.455, 0.871, 1.357, 1.85, 2.275]}, "notes_on_the_results": {"known_limit": "Over the 6 cells of amorphous Si₇₀Y₁₈B₁₂ oxynitride with 57% N, 3 of the 30 B atoms have only two neighbours. The learned potential's fast quench often leaves such atoms, so boron's coordination here, and the properties that depend on it, needn't be a real glass's.", "remarks": ["HSE06's highest filled and lowest empty levels at Γ, which may be a defect's, lie 3.32, 4.07, 4.10, 3.98 eV apart in the cells. It puts the six levels on each side of the gap 0.95 eV further apart, on average, than r²SCAN does.", "Tauc's line is fitted to the cells' mean r²SCAN spectrum of independent electrons, raised by that much, where α is 30,000 to 200,000 cm⁻¹. α first reaches 10,000 cm⁻¹ at 4.60 eV and 100,000 cm⁻¹ at 5.85 eV.", "The cells' own indices are 1.905, 1.896, 1.896, 1.895, and those cells' mean density is 3.252 g/cm³."]}, "run_times": ["melt and quench on the learned potential PET-MAD-S 1.6 (with VASP's single points, to correct its pressure), 6 runs (100 atoms): 3,390 to 6,471 s each on 4 vCPUs (AMD EPYC, Intel Xeon).", "r²SCAN+rVV10 relaxation in VASP, 6 runs (100 atoms): 322 to 657 s each on 16 vCPUs (AMD EPYC).", "r²SCAN response to a field in VASP, 4 runs (100 atoms): 961 to 2,166 s each on 16 vCPUs (AMD EPYC).", "r²SCAN+rVV10 force constants in VASP, 4 runs (100 atoms): 483 to 592 s each on 16 vCPUs (AMD EPYC).", "r²SCAN+rVV10 elastic constants in VASP, 6 runs (100 atoms): 577 to 1,160 s each on 16 vCPUs (AMD EPYC, Intel Xeon).", "HSE06 levels in VASP, 4 runs (100 atoms): 146 to 222 s each on 16 vCPUs (AMD EPYC).", "r²SCAN optical spectrum in VASP, 4 runs (100 atoms): 390 to 806 s each on 16 vCPUs (AMD EPYC)."]}